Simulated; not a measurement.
{"formula": "CoRuSb4", "space_group": "P2/m", "property": "electric field gradients and quadrupole couplings", "method": {"name": "r²SCAN", "program": "dft", "known_error": "In our tests on 74 crystals, none a known magnet or with a U, 83 quadrupole couplings lay typically 10% from the measured ones, but small ones can be far off, and in four salts with nearly degenerate d orbitals Fe's Mössbauer splittings were mostly 1.6 to 3 times too large."}, "notes": ["The gradients are for atoms at rest. Vzz is the tensor's principal value of largest size. A coupling is the size of eQVzz/h, for the isotope's tabulated quadrupole moment Q (Stone, IAEA, INDC(NDS)-0833, 2021). A site's number counts its element's sites in the structure's order.", "Spin–orbit coupling is left out, which can move the gradients at and beside Sb. In our tests it moved some heavy elements' by next to nothing, and Bi's in Bi₂Se₃ by over half.", "The gradients are those of the magnetic state, whose order, uneven filling of the orbitals or slight distortion can give a site a gradient or an asymmetry that the structure's symmetry forbids. Where it makes a site's atoms differ, the largest is given. An NQR line leaves out the hyperfine field of that order, which would split it.", "The remaining notes are on the crystal's structure and ground state.", "r²SCAN puts the magnetic metals Cr, Fe and Co too low in energy beside many of their compounds, so one that has been made can seem unstable, most of all where that element is among its competing phases.", "The ground state's two gaps alone don't show whether spin–orbit coupling has inverted the bands.", "r²SCAN can choose the wrong magnetic order, or give one to a crystal that really has none."], "caution": "Some of these results are doubtful; see the notes after them.", "values": {"sites": {"Ru": {"Vzz_1e21_V_per_m2": 15.0, "asymmetry": 0.8, "isotope": "101Ru", "quadrupole_coupling_size_MHz": 167, "highest_NQR_line_MHz": 45.7}, "Co": {"Vzz_1e21_V_per_m2": -1.29, "asymmetry": 0.41, "isotope": "59Co", "quadrupole_coupling_size_MHz": 13.1, "highest_NQR_line_MHz": 2.76}, "Sb1": {"Vzz_1e21_V_per_m2": -23.7, "asymmetry": 0.4, "Vzz_axis": "towards a neighbouring Ru", "isotope": "121Sb", "quadrupole_coupling_size_MHz": 312, "highest_NQR_line_MHz": 90.8}, "Sb2": {"Vzz_1e21_V_per_m2": -22.5, "asymmetry": 0.61, "Vzz_axis": "at 19° to its shortest bond (to Co)", "isotope": "121Sb", "quadrupole_coupling_size_MHz": 296, "highest_NQR_line_MHz": 83.5}}}, "structure": {"cell": {"a": 5.803, "b": 3.277, "c": 6.558, "beta": 90.14}, "sites": [["Ru", "1a", 0, 0, 0], ["Co", "1h", 0.5, 0.5, 0.5], ["Sb", "2m", 0.1981, 0, 0.3646], ["Sb", "2n", 0.3177, 0.5, 0.852]], "relaxed_in": "r²SCAN", "starting_structure": "a guess, made by putting other elements into a known structure and scaling its cell"}, "ground_state": {"method": "r²SCAN", "program": "dft", "energy_above_hull_meV_per_atom": 31, "magnetic_order": "antiferromagnetic"}, "notes_on_the_results": {"notes": ["By Löwdin's projections, Sb1's p orbital along the axis of Vzz holds 1.24 electrons, and the two across it 1.04 each on average; Sb2's p orbital along the axis of Vzz holds 1.22 electrons, and the two across it 1.02 each on average. These counts move charge from anions to cations, so they compare only between sites with like neighbours, and to about 0.03 electron. In our tests such counts followed large changes of a gradient, but not always those of about 10%.", "Where the asymmetry is near 1, Vzz's sign and axis say little.", "The remaining notes are on the crystal's structure and ground state.", "In r²SCAN, a gap as narrow as this crystal's is often half the real one, or less."]}, "run_times": {"this_property": ["r²SCAN single point with electric field gradients (12 atoms, 405 k-points, spin-polarised): 50 s on 16 vCPUs (AMD EPYC).", "r²SCAN single point (12 atoms, 405 k-points, spin-polarised): 59 s on 16 vCPUs (AMD EPYC).", "Together these used 29 vCPU-minutes."]}}